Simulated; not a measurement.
{"formula": "ScPtCu", "space_group": "Cmcm", "property": "electric field gradients and quadrupole couplings", "method": {"name": "r²SCAN", "program": "dft", "known_error": "These runs use's own PAW data, which differ from the ground state's."}, "notes": ["The gradients are for atoms at rest. Vzz is the tensor's principal value of largest size. A coupling is the size of eQVzz/h, for the isotope's tabulated quadrupole moment Q (Stone, IAEA, INDC(NDS)-0833, 2021).", "Spin–orbit coupling is left out, which can move the gradients at and beside Pt. In our tests it moved some heavy elements' by next to nothing, and Bi's in Bi₂Se₃ by over half.", "We haven't compared a gradient at Pt with measurement, so the known error doesn't cover it."], "caution": "Some of these results are doubtful; see the notes after them.", "values": {"sites": {"Sc": {"Vzz_1e21_V_per_m2": -1.32, "asymmetry": 0.61, "isotope": "45Sc", "quadrupole_coupling_size_MHz": 7.03, "highest_NQR_line_MHz": 1.45}, "Pt": {"Vzz_1e21_V_per_m2": -22.6, "asymmetry": 0.74, "Vzz_axis": "along b (towards a neighbouring Sc)"}, "Cu": {"Vzz_1e21_V_per_m2": -3.11, "asymmetry": 0.11, "isotope": "63Cu", "quadrupole_coupling_size_MHz": 16.6, "highest_NQR_line_MHz": 8.3}}}, "structure": {"cell": {"a": 4.77, "b": 7.714, "c": 5.326}, "sites": [["Sc", "4c", 0, 0.3465, 0.25], ["Pt", "4c", 0, 0.6943, 0.25], ["Cu", "4a", 0, 0, 0]], "relaxed_in": "r²SCAN", "starting_structure": "a calculated one from the Alexandria database"}, "ground_state": {"method": "r²SCAN", "program": "dft", "energy_above_hull_meV_per_atom": 120, "magnetic_order": "none"}, "notes_on_the_results": {"notes": ["By Löwdin's projections in the DFT code, Pt's d orbitals hold 9.11 electrons, and dxy + dx²−y² − (dxz + dyz)/2 − dz² is +0.01, with z along the axis of Vzz. These counts move charge from anions to cations, so they compare only between sites with like neighbours, and to about 0.03 electron. A positive imbalance makes Vzz more positive, but uneven p orbitals, which aren't counted, often outweigh it.", "The gradient at Pt is what is left of large parts that cancel.", "At Sc and Cu, a coarser mesh of k-points may change the gradient by up to a quarter, or by 0.04 × 10²¹ V/m² where it is small."]}, "run_times": {"this_property": ["r²SCAN single point with electric field gradients (6 atoms, 4,212 k-points): 2.5 min on 4 vCPUs (Intel Xeon).", "r²SCAN single point with electric field gradients on a coarser k-mesh as a check (6 atoms, 1,960 k-points): 44 s on 4 vCPUs (AMD EPYC).", "r²SCAN single point (6 atoms, 896 k-points): 22 s on 4 vCPUs (AMD EPYC).", "Together these used 14 vCPU-minutes."]}}